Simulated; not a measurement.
{"material": "amorphous SiO₂/largely crystalline HfO₂ with an oxide layer of 50% Nd and 50% P", "family": "dipole layers between amorphous silica and largely crystalline hafnia", "design": {"dopant": "Nd", "codopant": "P", "share": 50}, "added_cations_1e14_per_cm2": {"Nd": 3.63, "P": 3.63}, "method": "Learned potentials made this structure. NEP89 quenched the two films, and PET-MAD relaxed them, and then, with every mass set to 25 u, melted the middle of the stack at 5000 K, held it at 3200 K for 4.5 ps, cooled it to 1400 K in 9 ps and then to 100 K, and relaxed it. r²SCAN in our DFT code at 500 eV (PAW, Γ point, dipole correction) then relaxed it for up to 12 steps, towards 0.12 eV/Å. Atoms tagged 0 stayed where the potentials put them, and those tagged 2 moved as one body. The undoped stacks' and crystalline oxides' values were calculated beforehand in our DFT code, with the same PAW files. A threshold shift is the vacuum step of a blank, which is the same stack with a layer of HfO₂, less this stack's. The learned potential is poor for open 4f shells, so it melted La in place of Nd, and only the DFT relaxation tells the two apart. There Nd is trivalent, with its 4f electrons held in the core, so their levels are left out of the gap. In trials with P alone, no chain of bonds joined the silica to the hafnia in 3 of 16 cells. The shift of such a cell is that of two separate faces with the oxide between them, and not of a bonded gate stack.", "check_against_measurements": "This method missed its check: for six elements, differences between mean shifts were 0.32 V off, where 0.25 was allowed and predicting no change gives 0.44. That supports a large change's direction, and not its size. The other quantities are unchecked. No measured shift was compared for Nd. No measured shift was compared for P.", "limits": "There is no silicon channel, gate metal or fixed charge, and the layer was put at the interface by hand. The potentials have no explicit long-range electrostatics. PET-MAD's energies favour large dipoles more than r²SCAN's do, so it probably exaggerates differences between layers. The slab's free faces can set its gap. The melt's height is fixed by an assumed volume for each oxide, which the added thickness mostly repeats.", "note": "This is one small glass. Its step scatters from glass to glass by 0.6 to 1.2 V, depending on the layer, so only the mean of many is a prediction. A state's shares are as our DFT code divides it among the atoms, and another division would give other shares.", "caution": "Some of these results are doubtful; see the notes after them.", "zero_of_the_shifts": "The blank only adds HfO₂ to HfO₂, which should shift nothing, yet its vacuum step lies 0.26 ± 0.05 V from that of the stack with no layer, for an unknown cause. So the zero of these shifts is unsure by about that much, and those from the blank were mostly more negative than the measured ones.", "threshold_shift_of_all_cells_V": {"mean": -0.519, "standard_error": 0.081, "cells": 128, "mean_from_the_stack_with_no_layer": -0.254}, "r2SCAN": {"vacuum_step_hafnia_less_silica_eV": -0.622, "slab_gap_eV": 4.442, "highest_filled_state_shares": {"O": 0.94, "Si": 0.0, "Hf": 0.05, "Nd": 0.01, "P": 0.0}, "lowest_empty_state_shares": {"O": 0.4, "Si": 0.0, "Hf": 0.6, "Nd": 0.0, "P": 0.0}, "threshold_shift_V": 0.075, "largest_force_left_eV_per_angstrom": 0.089, "dopants": {"Nd": {"effective_coordination_number": 5.45, "oxygen_bond_angstrom": 2.387, "share_of_its_oxygens_on_Si": 0.1, "share_of_its_oxygens_on_Hf": 0.62}, "P": {"effective_coordination_number": 3.93, "oxygen_bond_angstrom": 1.537, "share_of_its_oxygens_on_Si": 0.31, "share_of_its_oxygens_on_Hf": 0.31}}, "Si_O_Si_bridges": 44, "oxygens_on_one_Si": 8, "O_O_bonds": 0}, "structure_from_the_learned_potentials": {"cell_angstrom": [10.5, 10.5, 30.0], "elements": "O O Si Si O O O O O Si O O O Si Si Si O O Si O Si O O Si O Si O Si O O O O O O O Si Si O Si O Si Si Si O O O Si Si O Si O O O O Si O O Si O O O O O O Si O O O O O Si O Hf O O O O Hf Hf Hf O O O O O Hf O Hf O Hf O O O O Hf Hf O O Hf O O O Hf Hf Hf O O O O Hf O O Hf O O Hf Hf O O O O O O O O Hf O Hf O O O O Hf O O O Hf Hf O Hf O O Hf O Nd O O O O Nd O O O P O P P O O Nd P O O O O O O Nd", "tags": "010111000101001111101011001110110110000000100001010000011011101101010011221212221111212121112222121211121222112221121122122111121112122122211212111111111111111111111111", "positions_angstrom": [[4.548, 9.423, 6.303], [9.854, 3.515, 9.382], [1.286, 8.733, 8.912], [0.662, 2.607, 9.717], [4.442, 4.944, 13.338], [3.554, 1.86, 10.931], [8.358, 1.677, 8.473], [8.595, 7.397, 7.766], [8.01, 4.345, 7.578], [4.938, 5.573, 9.978], [7.079, 8.586, 5.813], [0.609, 1.606, 10.985], [4.397, 6.359, 8.69], [4.321, 5.8, 7.193], [6.486, 0.982, 11.398], [3.762, 1.233, 12.39], [9.083, 8.85, 10.096], [8.327, 4.406, 12.047], [7.616, 5.673, 11.254], [0.946, 1.65, 8.455], [9.343, 7.445, 9.264], [2.76, 8.645, 8.224], [6.147, 1.208, 9.839], [4.017, 3.781, 14.365], [8.089, 6.135, 5.587], [7.242, 4.876, 6.234], [7.787, 0.078, 11.556], [3.451, 2.876, 9.711], [6.545, 8.476, 14.753], [6.336, 0.711, 5.331], [6.546, 5.408, 10.068], [4.358, 6.417, 11.228], [6.229, 2.314, 7.371], [4.214, 9.15, 15.543], [4.961, 3.89, 15.683], [0.662, 1.818, 6.844], [0.393, 9.435, 6.237], [3.767, 2.085, 8.305], [6.037, 2.273, 5.773], [2.039, 2.406, 6.268], [8.977, 3.139, 8.042], [6.831, 1.205, 8.371], [1.119, 0.137, 11.462], [0.237, 0.528, 5.938], [6.647, 10.227, 7.75], [4.456, 2.57, 5.632], [3.451, 2.866, 6.888], [8.888, 9.401, 11.621], [1.895, 8.942, 5.796], [5.029, 6.3, 12.69], [9.952, 2.892, 6.759], [6.951, 3.549, 5.261], [3.434, 4.455, 7.17], [9.718, 8.455, 5.644], [8.378, 7.651, 6.179], [4.496, 4.043, 9.961], [1.973, 3.552, 9.807], [3.227, 8.516, 6.65], [10.315, 9.994, 12.224], [2.452, 3.951, 14.83], [2.372, 0.342, 12.539], [3.613, 6.975, 6.323], [1.945, 1.648, 15.813], [8.312, 8.307, 12.638], [6.135, 9.835, 6.253], [8.809, 6.374, 10.396], [0.512, 7.299, 9.089], [6.641, 6.27, 12.448], [0.296, 9.447, 7.85], [5.799, 5.492, 6.627], [8.153, 8.186, 14.287], [1.495, 9.612, 10.267], [1.474, 0.141, 23.209], [5.309, 8.895, 22.73], [9.144, 5.343, 18.859], [0.106, 0.145, 24.682], [9.315, 7.234, 20.593], [9.312, 1.891, 24.309], [1.474, 7.141, 23.208], [9.312, 8.889, 24.312], [5.416, 1.098, 16.71], [1.075, 8.489, 18.847], [1.323, 7.189, 21.07], [6.627, 8.75, 19.061], [5.354, 7.144, 24.688], [5.145, 5.417, 20.655], [8.166, 0.141, 24.737], [2.67, 7.129, 19.454], [2.586, 1.891, 22.925], [10.462, 5.395, 20.552], [1.246, 3.593, 21.06], [1.144, 1.926, 19.036], [0.107, 7.144, 24.682], [8.166, 3.642, 24.736], [4.059, 8.89, 24.313], [6.723, 7.141, 23.214], [2.529, 3.602, 17.277], [0.059, 5.397, 22.725], [10.353, 1.804, 20.503], [7.834, 1.891, 22.926], [6.509, 3.684, 21.102], [5.956, 0.146, 20.984], [2.409, 3.375, 19.341], [1.474, 3.641, 23.208], [5.261, 8.781, 20.535], [8.166, 7.14, 24.739], [5.355, 0.143, 24.686], [7.835, 5.392, 22.925], [1.156, 0.104, 21.125], [5.209, 2.028, 20.562], [7.837, 8.89, 22.926], [5.355, 3.643, 24.688], [4.058, 5.391, 24.314], [6.557, 5.368, 19.212], [9.265, 3.701, 20.866], [4.059, 1.89, 24.315], [7.808, 7.103, 19.222], [3.976, 7.074, 20.955], [0.06, 8.896, 22.725], [5.308, 5.396, 22.731], [9.054, 2.127, 18.89], [0.106, 3.642, 24.68], [2.914, 3.642, 24.736], [0.348, 7.246, 16.786], [8.602, 6.715, 14.685], [7.876, 3.649, 19.407], [0.524, 9.832, 16.848], [6.724, 0.14, 23.214], [7.17, 3.98, 17.16], [3.977, 3.796, 20.624], [4.188, 5.88, 18.628], [2.914, 0.141, 24.736], [5.703, 5.51, 17.236], [0.059, 1.896, 22.723], [2.588, 8.892, 22.922], [9.202, 10.48, 20.343], [9.31, 5.391, 24.31], [6.723, 3.642, 23.214], [5.308, 1.896, 22.73], [6.584, 2.474, 15.986], [7.295, 6.676, 17.237], [2.913, 7.141, 24.735], [10.487, 9.005, 20.661], [2.586, 5.392, 22.924], [7.778, 0.263, 18.356], [8.946, 9.421, 14.907], [3.743, 1.663, 19.266], [4.973, 6.776, 15.828], [3.766, 8.915, 19.15], [3.418, 0.242, 17.405], [5.188, 0.432, 12.229], [9.218, 8.589, 18.184], [6.542, 7.134, 21.033], [5.07, 8.062, 14.996], [0.291, 3.516, 15.973], [7.969, 3.138, 12.912], [1.768, 3.16, 16.033], [8.228, 1.423, 16.202], [4.024, 2.331, 13.573], [10.078, 0.816, 15.029], [0.145, 8.534, 17.542], [9.171, 2.292, 13.166], [7.247, 3.503, 14.208], [6.488, 2.147, 19.075], [6.873, 2.45, 12.013], [1.532, 5.372, 19.218], [4.576, 7.604, 13.554], [9.275, 5.456, 16.36]]}, "structure_after_r2SCAN": {"cell_angstrom": [10.5, 10.5, 30.0], "elements": "O O Si Si O O O O O Si O O O Si Si Si O O Si O Si O O Si O Si O Si O O O O O O O Si Si O Si O Si Si Si O O O Si Si O Si O O O O Si O O Si O O O O O O Si O O O O O Si O Hf O O O O Hf Hf Hf O O O O O Hf O Hf O Hf O O O O Hf Hf O O Hf O O O Hf Hf Hf O O O O Hf O O Hf O O Hf Hf O O O O O O O O Hf O Hf O O O O Hf O O O Hf Hf O Hf O O Hf O Nd O O O O Nd O O O P O P P O O Nd P O O O O O O Nd", "tags": "010111000101001111101011001110110110000000100001010000011011101101010011221212221111212121112222121211121222112221121122122111121112122122211212111111111111111111111111", "positions_angstrom": [[4.548, 9.423, 6.303], [9.866, 3.518, 9.37], [1.286, 8.733, 8.912], [0.684, 2.626, 9.709], [4.573, 4.935, 13.285], [3.571, 1.868, 10.929], [8.358, 1.677, 8.473], [8.595, 7.397, 7.766], [8.01, 4.345, 7.578], [4.976, 5.555, 9.952], [7.079, 8.586, 5.813], [0.655, 1.628, 10.975], [4.397, 6.359, 8.69], [4.321, 5.8, 7.193], [6.474, 0.943, 11.354], [3.806, 1.202, 12.37], [9.112, 8.855, 10.038], [8.303, 4.337, 12.017], [7.648, 5.633, 11.221], [0.946, 1.65, 8.455], [9.353, 7.43, 9.259], [2.76, 8.645, 8.224], [6.108, 1.201, 9.806], [4.147, 3.755, 14.286], [8.089, 6.135, 5.587], [7.242, 4.876, 6.234], [7.809, 0.089, 11.449], [3.471, 2.878, 9.711], [6.609, 8.546, 14.603], [6.336, 0.711, 5.331], [6.585, 5.394, 10.016], [4.373, 6.389, 11.185], [6.229, 2.314, 7.371], [4.245, 9.134, 15.421], [5.057, 3.897, 15.63], [0.662, 1.818, 6.844], [0.393, 9.435, 6.237], [3.767, 2.085, 8.305], [6.037, 2.273, 5.773], [2.039, 2.406, 6.268], [8.977, 3.139, 8.042], [6.831, 1.205, 8.371], [1.148, 0.153, 11.447], [0.237, 0.528, 5.938], [6.647, 10.227, 7.75], [4.456, 2.57, 5.632], [3.451, 2.866, 6.888], [8.911, 9.423, 11.551], [1.895, 8.942, 5.796], [5.084, 6.307, 12.624], [9.952, 2.892, 6.759], [6.951, 3.549, 5.261], [3.434, 4.455, 7.17], [9.718, 8.455, 5.644], [8.378, 7.651, 6.179], [4.544, 4.023, 9.915], [1.996, 3.568, 9.779], [3.227, 8.516, 6.65], [10.322, 10.028, 12.183], [2.534, 3.922, 14.582], [2.399, 0.337, 12.516], [3.613, 6.975, 6.323], [1.879, 1.61, 15.492], [8.322, 8.32, 12.523], [6.135, 9.835, 6.253], [8.848, 6.341, 10.375], [0.512, 7.299, 9.089], [6.687, 6.289, 12.372], [0.296, 9.447, 7.85], [5.799, 5.492, 6.627], [8.205, 8.142, 14.164], [1.508, 9.624, 10.251], [1.703, 0.133, 22.827], [5.538, 8.887, 22.348], [9.372, 5.362, 18.516], [0.334, 0.137, 24.3], [9.545, 7.227, 20.269], [9.54, 1.883, 23.927], [1.702, 7.133, 22.826], [9.54, 8.882, 23.93], [5.212, 1.084, 16.385], [1.314, 8.462, 18.445], [1.553, 7.202, 20.694], [6.798, 8.71, 18.714], [5.583, 7.136, 24.306], [5.345, 5.421, 20.291], [8.394, 0.133, 24.355], [2.895, 7.111, 19.09], [2.814, 1.883, 22.543], [10.688, 5.403, 20.187], [1.468, 3.556, 20.696], [1.32, 1.863, 18.68], [0.335, 7.136, 24.3], [8.394, 3.634, 24.354], [4.287, 8.882, 23.931], [6.951, 7.133, 22.832], [2.539, 3.54, 16.968], [0.287, 5.389, 22.343], [10.553, 1.792, 20.174], [8.062, 1.884, 22.544], [6.755, 3.617, 20.681], [6.244, 0.177, 20.492], [2.598, 3.321, 19.006], [1.702, 3.633, 22.826], [5.446, 8.783, 20.167], [8.394, 7.132, 24.357], [5.583, 0.135, 24.304], [8.063, 5.384, 22.543], [1.396, 0.077, 20.74], [5.428, 2.04, 20.118], [8.065, 8.883, 22.544], [5.583, 3.635, 24.306], [4.286, 5.383, 23.932], [6.79, 5.396, 18.901], [9.498, 3.736, 20.502], [4.287, 1.882, 23.933], [8.025, 7.109, 18.912], [4.189, 7.073, 20.604], [0.288, 8.888, 22.343], [5.536, 5.388, 22.349], [9.198, 2.072, 18.648], [0.334, 3.635, 24.298], [3.142, 3.634, 24.354], [0.391, 7.254, 16.443], [8.583, 6.62, 14.414], [8.116, 3.684, 19.017], [0.75, 9.825, 16.496], [6.952, 0.132, 22.832], [7.494, 4.087, 16.86], [4.211, 3.781, 20.239], [4.416, 5.868, 18.309], [3.142, 0.133, 24.355], [5.956, 5.536, 16.939], [0.287, 1.888, 22.341], [2.816, 8.884, 22.54], [9.395, 10.466, 20.111], [9.539, 5.383, 23.928], [6.951, 3.634, 22.832], [5.536, 1.889, 22.348], [6.599, 2.374, 16.089], [7.53, 6.745, 16.946], [3.141, 7.133, 24.353], [10.718, 8.993, 20.284], [2.815, 5.384, 22.542], [7.93, 0.196, 18.266], [9.088, 9.293, 14.811], [3.899, 1.619, 18.958], [5.117, 6.787, 15.62], [3.948, 8.922, 18.802], [3.324, 0.199, 17.15], [5.19, 0.345, 12.16], [9.451, 8.707, 17.952], [6.748, 7.143, 20.684], [5.143, 8.103, 14.84], [0.309, 3.525, 15.646], [7.939, 3.059, 12.881], [1.774, 3.125, 15.721], [8.196, 1.22, 16.122], [4.168, 2.297, 13.518], [10.038, 0.784, 14.879], [0.317, 8.547, 17.199], [9.15, 2.202, 13.081], [7.247, 3.368, 14.194], [6.58, 2.25, 18.431], [6.839, 2.411, 11.962], [1.765, 5.356, 18.885], [4.629, 7.658, 13.408], [9.402, 5.448, 16.064]]}, "notes_on_the_results": {"known_limit": "Where our DFT code holds a lanthanide's 4f shell in the core, it uses pslibrary's PAW files with an added f projector. That projector was set by agreement with VASP, so a repeat in VASP isn't wholly independent. "}, "run_times": ["melt and quench of 2 cells with the learned potential PET-MAD, 64 runs (168 atoms): 2,090 to 5,038 s each on 4 vCPUs (AMD EPYC, Intel Xeon).", "r²SCAN relaxation in our DFT code, 128 runs (168 atoms): 156 to 801 s each on 16 vCPUs (AMD EPYC, Intel Xeon).", "HSE06 single point in our DFT code, 4 runs (168 atoms): 459 to 855 s each on 16 vCPUs (AMD EPYC, Intel Xeon)."]}